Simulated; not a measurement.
{"formula": "Nb5Ga3", "space_group": "I4/mcm", "property": "relaxed structure and ground state", "method": {"name": "vdW-DF3-opt2", "program": "VASP 6.6.1", "in_general": "The crystal is relaxed with density functional theory in VASP, a plane-wave PAW code, using vdW-DF3-opt2, a nonlocal van der Waals functional, with spin. DFT starts from a learned potential's guess (PET-MAD or PET-OMat) where that lies near the starting structure, and from the starting structure too where the guess goes far. A few collinear magnetic orders are tried wherever a moment survives, and the relaxation keeps the starting symmetry unless such an order lowers it. All this is at 0 K, for perfectly ordered crystals, without zero-point energy, spin–orbit coupling or a Hubbard U. VASP gives the energies, forces and stresses, and our own optimiser moves the atoms and the cell, with the stress corrected for the finite cutoff."}, "values": {"volume_Å3_per_atom": 16.71, "density_g_per_cm3": 8.37, "formation_energy_eV_per_atom": -0.33, "band_gap_eV": 0.0, "magnetic_order": "none"}, "structure": {"cell": {"a": 10.294, "c": 5.046}, "sites": [["Nb", "4b", 0, 0.5, 0.25], ["Nb", "16k", 0.0763, 0.2215, 0], ["Ga", "4a", 0, 0, 0.25], ["Ga", "8h", 0.1654, 0.6654, 0]], "relaxed_in": "vdW-DF3-opt2", "starting_structure": "a calculated one from the Alexandria database", "before_relaxation": {"space_group": "I4/mcm", "cell": {"a": 10.311, "c": 5.068}, "sites": [["Nb", "4b", 0, 0.5, 0.25], ["Nb", "16k", 0.0754, 0.2207, 0], ["Ga", "4a", 0, 0, 0.25], ["Ga", "8h", 0.1652, 0.6652, 0]]}}, "notes_on_the_results": {"notes": ["Relaxed Nb₅Ga₃: space group I4/mcm, 16 atoms in the primitive cell, 16.71 Å³ per atom, 8.37 g/cm³", "Neighbours: Nb1 has 10 Nb (2 at 2.52 and 8 at 3.23 Å) and 4 Ga at 2.72 Å. Nb2 has 6 Ga (3 at 2.72, 1 at 2.75 and 2 at 2.93 Å) and 9 Nb at 2.94 to 3.41 Å. Ga1 has 2 Ga at 2.52 Å and 8 Nb at 2.72 Å. Ga2 has 10 Nb (4 at 2.72, 2 at 2.75 and 4 at 2.93 Å).", "Formation energy: −0.330 eV per atom, from bcc Nb (space group Im-3m) and α-Ga (space group Cmce).", "Magnetism: no moments. No lower state came from starting with parallel spins.", "Band gap (vdW-DF3-opt2): none, so it is a metal. The density of states at the Fermi level, averaged over about 0.1 eV, is 0.59 per eV per atom."]}, "run_times": {"this_calculation": ["The learned potential PET-MAD, first guess at the structure, which DFT may not use (16 atoms): 9 s on 4 vCPUs (Intel Xeon).", "VASP, vdW-DF3-opt2 single point, 4 runs (16 atoms): from 65 s (24 k-points, spin-polarised, light settings) to 2.4 min (160 k-points) on 32 vCPUs (AMD EPYC), summing to 7.0 min.", "The learned potential PET-OMat, finite-difference Hessian to precondition DFT's relaxation (16 atoms): 10 s on 4 vCPUs (Intel Xeon).", "VASP, vdW-DF3-opt2 relaxation (16 atoms, 81 k-points, 4 steps): 6.3 min on 32 vCPUs (AMD EPYC).", "VASP, vdW-DF3-opt2 single point with band energies (16 atoms, 160 k-points, bands at 67 k-points): 3.3 min on 32 vCPUs (AMD EPYC).", "Together these used 8.9 vCPU-hours."]}}